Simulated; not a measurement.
{"formula": "SrCaZn2", "space_group": "Pmc2_1", "property": "plasma frequency and Fermi velocity", "method": {"name": "r²SCAN", "program": "The DFT code and BoltzTraP2 26.3.1", "known_error": "In our tests on 28 metals, its plasma frequencies missed the measured ones by 13% in the median and were mostly too high, most of all in the magnets Fe and FeSn, at 1.7 and 2.6 times the measured."}, "notes": ["BoltzTraP2 interpolated the bands from 400 irreducible k-points. The sums over the Fermi surface are at 300 K, without spin–orbit coupling. The plasma frequency is Drude's, unscreened. All electrons are taken to have one mean free path λ, which isn't calculated. Correlations that make electrons heavier are left out."], "caution": "The crystal's structure or ground state is in some doubt; see the notes after the results.", "structure": {"cell": {"a": 4.431, "b": 6.145, "c": 8.518}, "sites": [["Sr", "2a", 0, 0.137, 0], ["Ca", "2b", 0.5, 0.3647, 0.3582], ["Zn", "2a", 0, 0.3592, 0.6488], ["Zn", "2b", 0.5, 0.1681, 0.7001]], "relaxed_in": "r²SCAN", "starting_structure": "a calculated one from the Materials Project"}, "values": {"plasma_frequency_eV": 3.67, "rms_fermi_velocity_1e5_m_per_s": 4.64, "resistivity_times_mean_free_path_1e-16_ohm_m2": 18.8, "lowest_plasma_frequency_eV": 2.46, "highest_plasma_frequency_eV": 5.19, "resistivity_times_mean_free_path_along_best_axis_1e-16_ohm_m2": 10.4, "resistivity_times_mean_free_path_along_worst_axis_1e-16_ohm_m2": 36.1}, "ground_state": {"method": "r²SCAN", "program": "dft", "energy_above_hull_meV_per_atom": 20, "magnetic_order": "none"}, "notes_on_the_results": {"notes": ["The plasma frequency is 5.19 eV along a, 2.71 along c and 2.46 along b, with a root mean square of 3.67. On their own k-mesh, these sums have 0.69 states per eV and atom at the Fermi level.", "The resistivity times λ is 10.4 × 10⁻¹⁶ Ω m² along a, 28.4 along c and 36.1 along b, with a harmonic mean of 18.8.", "The remaining notes are on the crystal's structure and ground state.", "Learned potentials relaxed some other structures of this formula and put them higher, and DFT didn't calculate them, so one may still be lower."]}, "run_times": {"this_property": ["r²SCAN single point with band energies (8 atoms, 210 k-points, bands at 69 k-points): 24 s on 4 vCPUs (AMD EPYC).", "r²SCAN single point with band energies, 4 runs (8 atoms, 210 k-points): from 11 s (bands at 162 k-points) to 19 s (bands at 400 k-points) on 16 vCPUs (AMD EPYC), summing to 66 s.", "BoltzTraP2, band interpolation and Boltzmann transport, 3 runs (8 atoms, 8 bands): from 6 s (69 irreducible k-points) to 6 s (400 irreducible k-points) on 4 vCPUs (AMD EPYC), summing to 18 s.", "Together these used 20 vCPU-minutes."]}}